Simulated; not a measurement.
{"formula": "LiSn", "space_group": "I4_1/amd", "property": "phonon-limited electrical resistivity", "method": {"name": "Harmonic phonons and their coupling to the electrons by linear response in PBEsol, with spin–orbit coupling, and then the Boltzmann equation, whose result our own script scales to the converged plasma energy", "program": "dft", "known_error": "In our tests on 16 heavy metals it gave 0.6 to 1.3 times the measured resistivities, and typically 0.85 times."}, "notes": ["The mesh of phonons stands for a supercell 13 Å wide. The electrons' smearing of 0.4 eV, with which the phonons were calculated, can hide a weak charge-density wave. For the sums over the Fermi surface, the phonons and their coupling were interpolated onto a much denser mesh.", "The resistivity that is given without an axis is the inverse of the conductivity's mean over directions, the mean free path is a mean too, and the plasma energy a root mean square.", "In our tests on 19 superconductors, which were without spin–orbit coupling, λ in PBEsol missed the value inferred from experiment by a factor of 1.4 on average.", "It's in PBEsol since we don't run r²SCAN's linear response with spin–orbit coupling."], "caution": "Some of these results are doubtful; see the notes after them.", "structure": {"origin_choice": 2, "cell": {"a": 4.436, "c": 25.726}, "sites": [["Li", "4a", 0, 0.75, 0.125], ["Li", "8e", 0, 0.25, 0.0374], ["Sn", "4b", 0, 0.25, 0.375], ["Sn", "8e", 0, 0.25, 0.204]], "relaxed_in": "r²SCAN", "starting_structure": "a calculated one from the Materials Project"}, "values": {"resistivity_300K_microohm_cm": 23, "resistivity_by_axis_300K_microohm_cm": {"a": 23, "c": 22}, "resistivity_rise_300K_percent_per_K": 0.35, "resistivity_77K_microohm_cm": 4.3, "resistivity_of_8nm_wire_along_best_of_three_axes_300K_microohm_cm": 45, "current_weighted_mean_free_path_300K_nm": 9.7, "drude_lifetime_300K_fs": 10, "electronic_thermal_conductivity_by_wiedemann_franz_300K_W_per_m_K": 33, "plasma_energy_eV": 4.7, "plasma_energy_by_axis_eV": {"a": 4.7, "c": 4.6}, "root_mean_square_fermi_speed_1e6_m_per_s": 0.86, "states_of_both_spins_at_fermi_level_per_eV_per_atom": 0.23, "electron_phonon_coupling_lambda": 0.41, "transport_electron_phonon_coupling": 0.4, "phonon_energy_below_which_half_of_the_transport_coupling_lies_meV": 9.2, "phonon_energy_below_which_half_of_the_resistivity_at_77K_lies_meV": 8.6}, "measured": ["Measured on LiSn (P2/m): resistivity 30.1 μΩ cm (323 K, electrical conductivity)."], "ground_state": {"method": "r²SCAN", "program": "dft", "energy_above_hull_meV_per_atom": 0, "magnetic_order": "none"}, "notes_on_the_results": {"notes": ["The values aren't for the structure given, but for the one to which it relaxes again in PBEsol without spin–orbit coupling, where its volume is 2.3% smaller.", "In μΩ cm, the resistivity is 1207 times the transport coupling, λ_tr, over the square of the plasma energy in eV, times 0.97 for how fully 300 K excites the phonons, and times 1.05 for the rest: the current favours the states that scatter least, and the bands change within kT of the Fermi level. The rise with temperature and the value at 77 K are by Ziman's formula, which at 77 K lay 10 to 80% above the full Boltzmann equation in our tests.", "The wire is a square one along a, the best of three directions at right angles, whose walls scatter every electron diffusely. Wires in other directions may differ: in our two tests on cubic metals, they gave up to 7% more in NiAl, and about twice as much in ReO₃.", "The mean free path isn't scaled to the converged plasma energy, and its convergence with the mesh for the Fermi surface wasn't checked. With an eighth of the points on the mesh for the Fermi surface, the resistivity comes out within 1%, and the wire's differs by under 1%. The full mesh's density of states is within 3% of the converged one. The phonons' own mesh wasn't refined. The phonons were calculated directly at none of the wavevectors that would double the primitive cell, so an instability there could be missed."]}, "run_times": {"this_property": ["PBEsol single point, 2 runs (12 atoms): 7 s (49 k-points) and 19 s (400 k-points) on 4 vCPUs (Intel Xeon).", "PBEsol relaxation (12 atoms, 144 k-points, 5 steps): 17 s on 4 vCPUs (Intel Xeon).", "PBEsol+SOC DFPT electron–phonon coupling with its ground state, Boltzmann resistivity and Eliashberg equations (12 atoms, 243 k-points, 9-point q-mesh, 4,608-point fine k- and q-mesh): 49 min on 60 vCPUs (Intel Xeon).", "Together these used 49 vCPU-hours."]}}